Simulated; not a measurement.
{"property": "adsorption energy", "adsorbate": "thiophene", "adsorbate_name": "thiophene", "adsorbate_formula": "C4H4S", "surface": "bare Rh(111)", "series": ["Adsorption of aromatic rings on bare Rh(111), changing the ring", "Adsorption of thiophene on the close-packed faces of bare metals, changing the metal"], "definition": "The energy of the slab with one adsorbate, less those of the relaxed clean slab and the free adsorbate, so that a negative one means binding. It has no zero-point, thermal or spin–orbit term.", "method": "Plane-wave PAW DFT, with a dipole correction and Gaussian smearing of 0.2 eV, extrapolated to none. r²SCAN+rVV10 relaxed the slabs at a cutoff of 570 eV with a shifted 2×2 mesh, and their energies are single points with a Γ-centred 3×3 mesh. rev-vdW-DF2 and vdW-DF2 each relaxed the lowest structure and its references again, with no search of its own (so a looser form may be lower in it) and with the slab scaled to its own lattice, at 510 eV (570 for vdW-DF2). The free adsorbate is in a box, at Γ with 0.01 eV of smearing, relaxed from a conformer that the learned potential OrbMol chose. The DFT code's cutoffs are the middle of a smooth edge, and its single points have its search for lower electronic states. The slab's runs have no spin, though r²SCAN+rVV10 would lower the clean one's free energy at this smearing by 0.10 eV by making it magnetic, which is probably an artefact.", "slab": "The slab was cut from the bulk crystal, with 4 atomic layers. The lowest 2 are held at the bulk's places. Its cell has 64 Rh, and one adsorbate on one side, which is 1.01 per nm².", "search": "The learned potential PET-MAD with D3 and another learned potential proposed poses from 240 starts and 58 further moves. DFT took a few steps in 7 trials, and went on to relax 4. The search was for the whole molecule, and didn't look for its reactions, whose products may lie much lower. Starts were put in contact, so a barrier may lie between the gas and a structure here.", "known_errors": "Against 16 measured energies of NH₃ and small organic molecules on Cu, Ag, Au and Pt, r²SCAN+rVV10 failed our check. It missed them by 0.22 eV on average (31% of their mean), always binding too strongly, and changes between like cases by 0.22 eV (42%). The other methods' errors in the energies were 11% in rev-vdW-DF2, 34% in vdW-DF2 and 55% in RPBE (4 cases). Against the RPA on its own structures, on Cu, Ru, Mo and TiN, r²SCAN+rVV10 bound molecules more strongly by 0.42 eV on average (44%, in 38 cases), and atoms and radicals by 0.45 eV (12%, in 17). rev-vdW-DF2 did so by 21% and 13%. In 70 random cases, two searches that were at least as thorough as this one differed by over 0.05 eV in five (by up to 1.2 eV, or about 50%), and in a sixth only one of them found a minimum with the molecule whole. So a lower structure is missed in a few per cent or more. In 25 cases, 1.3 to 2 times the area moved the energy by 0.02 eV on average (1%), and 0.19 at most. On ten metallic faces two more held layers moved CO's and O's energies by 0.06 eV on average (2%), and by 0.13 at most.", "adsorption_energy_eV": {"r²SCAN+rVV10": -2.99, "rev-vdW-DF2": -2.64, "vdW-DF2": -1.2}, "agreement": "The 3 functionals agree on the sign. They span 1.79 eV, or 60% of r²SCAN+rVV10's value.", "lower_product_from_another_start": {"about": "So in r²SCAN+rVV10 the whole adsorbate is at best metastable. The barrier to this wasn't calculated and may be high, and other products may lie lower.", "binding": "Its S is bonded to 2 Rh of the surface; 1 of its C is bonded to 2 Rh of the surface; 3 of its C are each bonded to 1 Rh of the surface. It has rearranged. Within the adsorbate 1 S–C bond opened.", "energy_from_the_same_zero_eV": {"r²SCAN+rVV10": -3.65, "rev-vdW-DF2": -3.27, "vdW-DF2": -1.66}}, "log10_of_the_desorption_rate_per_s": {"about": "Only an estimate, which takes the binding energy for the barrier. Its prefactor of 1e16 per second is assumed, and could be off by two or three powers of ten. Each 0.1 eV of error in the energy is about another, and r²SCAN+rVV10 mostly binds too strongly, so the true rate is probably higher, and may lie outside the range. A reaction may come first.", "150 °C": {"r²SCAN+rVV10": -20, "range_over_the_functionals": [-20, 2]}, "300 °C": {"r²SCAN+rVV10": -10, "range_over_the_functionals": [-10, 5]}}, "in_r²SCAN+rVV10": {"geometry": {"about": "A bond here is a distance within 0.4 Å of the sum of two covalent radii, or 0.3 Å with H.", "binding": "Its S is bonded to 1 Rh of the surface; 4 of its C are each bonded to 1 Rh of the surface.", "bonds_to_the_surface": {"adsorbate S (which had bonds to 2 C) to surface Rh": {"ang": [2.26], "bond_index_ICOBI": [0.49]}, "adsorbate C (which had bonds to 1 C, 1 H and 1 S) to surface Rh": {"ang": [2.08, 2.09], "bond_index_ICOBI": [0.48, 0.48]}, "adsorbate C (which had bonds to 2 C and 1 H) to surface Rh": {"ang": [2.19, 2.19], "bond_index_ICOBI": [0.37, 0.37]}}, "height_of_its_lowest_C_over_the_outermost_Rh_ang": 2.15, "its_most_changed_bonds_free_and_adsorbed_ang": {"S–C": [[1.709, 1.8], [1.709, 1.8]], "C–C": [[1.368, 1.428], [1.368, 1.427], [1.417, 1.462]]}, "largest_move_in_the_slab_but_for_H_ang": {"Rh": 0.21}, "shortest_distance_to_its_periodic_images_ang": 6.25}, "parts_of_the_energy_eV": {"straining_the_slab": 0.39, "straining_the_adsorbate": 1.04, "between_its_periodic_images_without_the_slab": 0.0, "joining_the_two_in_those_shapes": -4.42}, "rVV10's_term_within_the_whole_eV": -0.64, "bader_charges_e": {"net_on_the_adsorbate's_atoms": -0.08, "at_its_closest_bonds_before_and_after": {"adsorbate S (which had bonds to 2 C)": [0.26, 0.17], "adsorbate C (which had bonds to 1 C, 1 H and 1 S)": [-0.24, -0.21], "adsorbate C (which had bonds to 2 C and 1 H)": [0.01, -0.07], "surface Rh": [-0.06, 0.02]}}, "dipole_of_the_free_adsorbate_debye": 0.51, "work_function_clean_and_covered_eV": [5.23, 4.21], "d_band_centre_of_the_clean_site_from_the_fermi_level_eV": {"Rh": -1.91}, "structure": {"about": "In Å, from the slab's nearest atom, with z along the outward normal.", "cell_ang": [[10.714, 0.0, 0.0], [-5.357, 9.279, 0.0], [0.0, 0.0, 27.0]], "adsorbate": ["C 2.11 -0.70 1.97", "C 0.65 -0.70 1.97", "C 0.08 0.61 1.99", "S 1.37 1.86 2.08", "C 2.67 0.62 1.99", "H 2.66 -1.56 2.34", "H 0.10 -1.57 2.33", "H -0.86 0.87 2.46", "H 3.61 0.89 2.46"], "nearest_atoms_of_the_slab": ["Rh 0.00 0.00 0.00", "Rh 2.76 0.00 0.00", "Rh 1.38 2.36 -0.12", "Rh 1.38 -2.35 -0.22", "Rh -1.32 -2.33 -0.22", "Rh 4.09 -2.33 -0.22", "Rh 4.09 2.34 -0.22", "Rh -1.33 2.35 -0.22", "Rh -2.66 0.00 -0.21", "Rh 5.42 0.00 -0.21", "Rh 0.03 4.66 -0.21", "Rh 2.73 4.66 -0.21"]}}, "as_the_other_functionals_relaxed_it": {"rev-vdW-DF2": {"lattice_longer_by_percent": 0.6, "bond_from_its_S_to_Rh_ang": 2.28}, "vdW-DF2": {"lattice_longer_by_percent": 4.3, "bond_from_its_S_to_Rh_ang": 2.37}}, "orbital_levels_from_the_vacuum_eV": {"about": "An empty level within 1.2 eV of the vacuum is left out.", "r²SCAN+rVV10": {"free_adsorbate": {"highest_filled": -6.04}}}, "runs_below": "They are those on the slab with its adsorbate, and any that ran out of memory. The references' had like inputs, and are left out with their warnings. The first steps were stopped after six on purpose, which the DFT code can call a failure.", "run_times": ["relaxations with a learned potential, and not DFT (73 atoms): 20 s on one shared H100.", "search for poses with the learned potential PET-MAD-S 1.6.0 and D3 (73 atoms): 634 s on 16 vCPUs (Intel Xeon).", "r²SCAN+rVV10 first steps from several poses in the DFT code, 2 runs (73 atoms): 729 to 1,182 s each on 8 vCPUs (AMD EPYC, Intel Xeon).", "r²SCAN+rVV10 relaxation (73 atoms): 207 s on 8 vCPUs (AMD EPYC).", "r²SCAN+rVV10 single point, 4 runs (73 atoms): 361 to 1,157 s each on 8 vCPUs (AMD EPYC, Intel Xeon).", "rev-vdW-DF2 relaxation, 2 runs (73 atoms): 119 to 224 s each on 8 vCPUs (AMD EPYC, Intel Xeon).", "rev-vdW-DF2 single point, 2 runs (73 atoms): 95 to 142 s each on 8 vCPUs (AMD EPYC, Intel Xeon).", "vdW-DF2 relaxation, 2 runs (73 atoms): 229 to 296 s each on 8 vCPUs (AMD EPYC, Intel Xeon).", "vdW-DF2 single point, 2 runs (73 atoms): 95 to 327 s each on 8 vCPUs (AMD EPYC, Intel Xeon)."]}